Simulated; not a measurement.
{"formula": "ZnGeP2", "space_group": "I-42d", "property": "the elastic constants, and the bulk, shear and Young's moduli", "method": {"name": "small strains, starting from the crystal as relaxed in revPBE", "program": "our DFT code", "run_in": "revPBE", "as_run": ["Our DFT code strained the relaxed crystal, in revPBE."], "in_general": "The cell is strained slightly along each independent direction, its atoms are relaxed, and the elastic constants are read from the stresses, in the ground state's own method and magnetic order. The moduli are Hill's means for a dense polycrystal at 0 K. They say how a perfect crystal gives at first, and nothing of when it yields or breaks. Our DFT code, VASP or ABINIT gives the forces and stresses, and our own scripts fit the constants to them. Outside our DFT code they also relax the atoms, and they correct VASP's stress for its cutoff."}, "notes": ["Our DFT code strained the relaxed crystal, in revPBE."], "values": {"bulk_modulus_in_GPa": 70, "shear_modulus_in_GPa": 48, "Young's_modulus_in_GPa": 116}, "structure": {"cell": {"a": 5.539, "c": 10.909}, "sites": [["Zn", "4a", 0, 0, 0], ["Ge", "4b", 0, 0, 0.5], ["P", "8d", 0.2544, 0.25, 0.125]], "relaxed_in": "revPBE", "starting_structure": "a measured one from the Crystallography Open Database"}, "notes_on_the_results": {"notes": ["Elastic constants in GPa (atoms relaxed under strains of about 1%, x along a and y in the plane of a and b): C₁₁ = 114, C₁₂ = 46.4, C₁₃ = 48.2, C₃₃ = 114, C₄₄ = 60.9, C₆₆ = 59.6.", "A polycrystal, by Hill's mean: bulk modulus 69.8 GPa, shear modulus 47.6 GPa, Young's modulus 116 GPa, Poisson's ratio 0.22."]}, "run_times": {"this_calculation": ["Our DFT code, revPBE relaxation in a fixed cell for the elastic constants, 4 runs (8 atoms, 147 k-points, 5 steps): 29 to 41 s each on 4 vCPUs (Intel Xeon), summing to 2.3 min."]}}